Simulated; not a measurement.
{"formula": "Mn3TeO6", "space_group": "R-3", "property": "phonon spectrum", "method": {"name": "harmonic phonons by finite displacements in r²SCAN+U", "program": "The DFT code for the forces and phonopy 4.13 for the interpolation, with our own scripts for the force constants and sums", "known_error": "In our tests of r²SCAN on magnetic insulators, mostly with a U, the highest optical frequency at Γ, without any longitudinal shift, was typically 1% from the measured one and at worst 35% (17 crystals), and the entropy, which lacks the spins' part, up to 22% too low (4)."}, "notes": ["The force constants are from frozen waves at 8 distinct wavevectors, on a superlattice that is at least 12 Å across.", "Its magnetic state has less symmetry than its space group, as has any distortion that comes with it, which can split modes, and where it makes two kinds of one named point, the softer is listed.", "The LO–TO splitting is from Born charges and ε∞ found by perturbation theory with PBEsol+U, on the crystal as relaxed in PBEsol+U, with a U of 3.9 eV on Mn, so the longitudinal modes and the highest frequency are less sure than the rest.", "The optical frequencies at Γ are without the shift of the longitudinal modes.", "The sums over the modes are given whether or not the crystal survives to each temperature, and leave out anharmonicity, thermal expansion and the spins' part.", "An instability between the calculated wavevectors could be missed, as could a weak one to a uniform strain.", "The Debye temperature is that of a Debye spectrum with the same mean frequency, and can lie far from the usual one, which rests on the sound waves.", "The dispersion's lines are in the reciprocal axes of the conventional cell, and run from Γ up to the wave that doubles the primitive cell. A point with * is interpolated, which is least sure for the lowest branches, and can make a real mode imaginary. At ζ = 0 the longitudinal modes have their shift for that direction. The moments make some equivalent directions unlike. Each line is only one of those, and its indices don't say which.", "Wavevectors q are in the reciprocal axes of the conventional cell.", "The values leave out spin–orbit coupling.", "The remaining notes are on the crystal's structure and ground state.", "In our tests on oxides of divalent Mn or Ni, the gap in r²SCAN with a U was mostly too narrow, by up to 1.8 eV.", "r²SCAN+U can choose the wrong magnetic order, or give one to a crystal that really has none."], "values": {"has_imaginary_modes": false, "highest_frequency_cm-1": 714, "optical_frequencies_at_gamma_cm-1": [117, 118, 122, 126, 127, 143, 144, 150, 162, 171, 185, 187, 198, 200, 208, 211, 213, 216, 228, 234, 235, 236, 237, 244, 256, 259, 261, 272, 310, 312, 326, 351, 352, 383, 384, 394, 414, 414, 422, 429, 446, 447, 451, 452, 463, 590, 618, 618, 620, 621, 641, 642, 663, 667, 668, 705, 708], "highest_longitudinal_frequency_at_gamma_cm-1": 711, "frequencies_at_zone_boundary_cm-1": {"q = (1/2, 0, 1/2)": [73, 76, 82, 84, 126, 134, 137, 138, 142, 143, 153, 160, 165, 166, 176, 188, 196, 202, 203, 210, 213, 218, 229, 236, 240, 248, 250, 257, 272, 274, 285, 315, 321, 333, 337, 349, 393, 399, 401, 402, 425, 431, 441, 446, 447, 450, 474, 479, 587, 599, 626, 630, 636, 637, 652, 654, 701, 704, 705, 707], "q = (0, 1/2, 1)": [82, 89, 96, 100, 116, 125, 126, 135, 146, 147, 158, 159, 168, 170, 179, 184, 195, 203, 205, 211, 214, 225, 229, 239, 244, 247, 249, 255, 259, 264, 291, 311, 316, 335, 337, 351, 391, 397, 403, 408, 414, 422, 437, 440, 453, 464, 472, 480, 579, 592, 611, 629, 638, 649, 651, 665, 700, 702, 704, 711], "q = (0, 0, 3/2)": [107, 109, 110, 111, 114, 114, 133, 138, 140, 140, 141, 151, 171, 172, 175, 177, 181, 202, 211, 213, 222, 235, 237, 242, 243, 246, 246, 247, 258, 264, 303, 320, 320, 335, 336, 352, 393, 393, 395, 396, 400, 400, 453, 458, 458, 463, 464, 483, 583, 584, 599, 600, 648, 667, 668, 689, 690, 691, 701, 708]}, "dispersion_cm-1": {"(ζ, 0, 0)": {"ζ = 0": [0, 0, 0, 117, 119, 122, 126, 127, 144, 146, 150, 162, 171, 185, 187, 198, 208, 211, 213, 215, 216, 228, 235, 236, 236, 244, 256, 259, 261, 264, 272, 311, 312, 326, 351, 352, 383, 394, 414, 414, 422, 429, 434, 446, 451, 452, 463, 484, 590, 618, 620, 621, 635, 642, 663, 667, 668, 697, 705, 708], "ζ = 3/4*": [82, 84, 95, 106, 122, 129, 136, 137, 139, 144, 155, 159, 162, 170, 176, 186, 191, 195, 204, 207, 217, 229, 231, 240, 243, 248, 254, 256, 258, 269, 292, 315, 319, 336, 339, 346, 392, 396, 398, 399, 413, 422, 446, 448, 452, 461, 468, 479, 582, 596, 607, 614, 636, 652, 660, 676, 695, 701, 704, 709], "ζ = 3/2": [82, 88, 95, 99, 115, 124, 128, 135, 146, 147, 158, 159, 169, 170, 179, 183, 194, 203, 204, 210, 213, 224, 229, 239, 244, 248, 251, 255, 261, 264, 290, 309, 316, 334, 336, 351, 391, 397, 403, 409, 415, 422, 436, 440, 453, 464, 472, 480, 580, 592, 610, 629, 639, 649, 651, 666, 700, 702, 704, 711]}, "(ζ, ζ, 0)": {"ζ = 0": [0, 0, 0, 117, 119, 122, 126, 127, 144, 146, 150, 162, 171, 185, 187, 198, 208, 210, 213, 215, 216, 228, 235, 236, 237, 244, 256, 259, 261, 264, 272, 310, 312, 326, 351, 352, 383, 394, 414, 414, 422, 429, 434, 447, 451, 452, 463, 483, 590, 618, 620, 621, 635, 642, 663, 667, 668, 697, 705, 708], "ζ = 1/3*": [72, 75, 91, 102, 123, 128, 131, 136, 141, 146, 149, 162, 164, 164, 181, 187, 192, 200, 207, 211, 213, 222, 236, 238, 244, 250, 253, 256, 259, 269, 287, 314, 316, 331, 337, 352, 390, 396, 399, 411, 415, 429, 437, 444, 450, 458, 475, 479, 582, 597, 615, 628, 637, 641, 655, 669, 696, 702, 704, 710], "ζ = 1/2": [82, 89, 96, 101, 116, 123, 128, 135, 147, 147, 158, 159, 166, 171, 180, 182, 195, 203, 204, 210, 214, 226, 229, 240, 243, 247, 251, 257, 260, 263, 291, 309, 317, 334, 336, 351, 391, 396, 403, 410, 415, 422, 436, 441, 453, 463, 473, 479, 579, 593, 610, 628, 639, 648, 651, 667, 701, 702, 704, 710]}, "(0, 0, ζ)": {"ζ = 0": [0, 0, 0, 117, 118, 123, 126, 127, 143, 144, 150, 162, 171, 185, 187, 198, 200, 208, 213, 216, 217, 228, 234, 235, 236, 237, 256, 259, 261, 269, 277, 310, 312, 337, 351, 352, 383, 384, 414, 414, 422, 429, 446, 447, 450, 451, 452, 475, 618, 618, 619, 620, 621, 641, 642, 667, 668, 705, 708, 711], "ζ = 3/4*": [69, 69, 91, 116, 121, 122, 133, 135, 146, 147, 150, 156, 171, 172, 172, 194, 194, 199, 204, 204, 215, 229, 231, 240, 245, 247, 249, 257, 258, 274, 289, 318, 319, 340, 341, 342, 391, 392, 402, 402, 415, 427, 449, 450, 453, 461, 461, 469, 593, 594, 616, 616, 629, 649, 650, 686, 687, 699, 705, 714], "ζ = 3/2": [107, 109, 110, 111, 114, 114, 133, 138, 140, 140, 141, 151, 171, 172, 175, 177, 181, 202, 211, 213, 222, 235, 237, 242, 243, 246, 246, 247, 258, 264, 303, 320, 320, 335, 336, 352, 393, 393, 395, 396, 400, 400, 453, 458, 458, 463, 464, 483, 583, 584, 599, 600, 648, 667, 668, 689, 690, 691, 701, 708]}}, "density_of_states": {"bin_width_cm-1": 40, "percent_of_modes": [0, 2, 6, 11, 10, 11, 10, 5, 5, 4, 7, 8, 1, 0, 3, 5, 5, 7]}, "mean_frequency_cm-1": 339, "mean_frequency_by_element_cm-1": {"Mn": 190, "Te": 257, "O": 428}, "debye_temperature_of_the_mean_frequency_K": 651, "widest_gap_cm-1": 94, "branch_groups": [{"branches": 31, "range_cm-1": [0, 303], "kinetic_energy_percent": {"Mn": 55, "O": 32, "Te": 13}}, {"branches": 5, "range_cm-1": [309, 353], "kinetic_energy_percent": {"O": 89}}, {"branches": 12, "range_cm-1": [383, 485], "kinetic_energy_percent": {"O": 87, "Te": 10}}, {"branches": 12, "range_cm-1": [579, 714], "kinetic_energy_percent": {"O": 95}}], "zero_point_energy_meV_per_atom": 63.1, "vibrational_free_energy_meV_per_atom": {"50 K": 63, "100 K": 62, "200 K": 52, "298 K": 35, "600 K": -54, "1000 K": -227}, "vibrational_entropy_J_per_K_mol_atoms": {"50 K": 1.1, "100 K": 4.7, "200 K": 13.1, "298 K": 20.2, "600 K": 35.3, "1000 K": 47.5}, "isochoric_heat_capacity_J_per_K_mol_atoms": {"50 K": 2.7, "100 K": 8.3, "200 K": 15.8, "298 K": 19.5, "600 K": 23.3, "1000 K": 24.3}, "isochoric_specific_heat_at_298_K_J_per_g_K": 0.503, "mean_on_site_force_constant_N_per_m": {"Mn": 136, "Te": 729, "O": 203}, "rms_displacement_along_one_axis_at_298_K_Å": {"Mn": 0.08, "Te": 0.06, "O": 0.086}, "rms_displacement_along_one_axis_at_0_K_Å": {"Mn": 0.043, "Te": 0.029, "O": 0.057}, "rms_displacement_by_axis_at_298_K_Å": {"Mn": {"c": 0.082, "perpendicular to c": 0.079}, "Te": {"c": 0.061, "perpendicular to c": 0.06}, "O": {"c": 0.086, "perpendicular to c": 0.086}}}, "structure": {"cell": {"a": 8.885, "c": 10.714}, "sites": [["Mn", "18f", 0.0382, 0.264, 0.2134], ["Te", "3a", 0, 0, 0], ["Te", "3b", 0, 0, 0.5], ["O", "18f", 0.0265, 0.1831, 0.889], ["O", "18f", 0.0318, 0.1974, 0.403]], "relaxed_in": "r²SCAN+U (U = 1.7 eV on Mn)", "starting_structure": "a measured one from the Crystallography Open Database"}, "ground_state": {"method": "r²SCAN+U", "program": "dft", "energy_above_hull_meV_per_atom": 9, "magnetic_order": "antiferromagnetic"}, "notes_on_the_results": {"notes": ["The zone's boundary is listed only where a wave doubles the cell. The softest mode there has 50% of its kinetic energy on Mn, 31% on Te and 18% on O.", "The forces are those of its calculated antiferromagnetic order at 0 K."]}, "run_times": {"this_property": ["r²SCAN+U single point, 286 runs (spin-polarised): from 37 s (40 atoms, 64 k-points) to 3.1 min (80 atoms, 32 k-points) on 16 vCPUs, summing to 7.3 h.", "PBEsol+U single point (40 atoms, 18 k-points, spin-polarised): 21 s on 4 vCPUs (AMD EPYC).", "PBEsol+U single point (40 atoms, 72 k-points, spin-polarised): 4 s on one H100 GPU.", "PBEsol+U relaxation (40 atoms, 18 k-points, spin-polarised, 5 steps): 35 s on 4 vCPUs (AMD EPYC).", "PBEsol+U single point with band energies (40 atoms, 72 k-points, bands at 68 k-points, spin-polarised): 48 s on 16 vCPUs (AMD EPYC).", "PBEsol+U single point with band energies (40 atoms, 72 k-points, bands at 8 k-points, spin-polarised): 2.9 min on 4 vCPUs (Intel Xeon Platinum 8259CL).", "PBEsol+U DFPT permittivity and Born charges with their ground state (40 atoms, 50 k-points, 72-point k-mesh for the field's response in a reduced basis, spin-polarised): 16 min on 32 vCPUs (AMD EPYC).", "phonopy, phonon spectrum and thermal properties from given force constants (20 atoms): 29 s on 4 vCPUs (Intel Xeon).", "phonopy, phonon density of states from given force constants (20 atoms): 11 s on 4 vCPUs (Intel Xeon).", "phonopy, phonon dispersion from given force constants (20 atoms): 2 s on 4 vCPUs (Intel Xeon).", "Together these used 126 vCPU-hours and 4 s of an H100."]}}